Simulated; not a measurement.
{"formula": "RbGaZrCl6", "space_group": "P-31c", "property": "band gap", "method": {"name": "HSE06, without phonons or spin–orbit coupling, but for the values that name the coupling", "program": "dft", "known_error": "In our tests on 31 oxides and halides of Zn, Cd, Ga, In, Ge, Sn or Sb, HSE06's gap was nearly always narrower than the measured one, by 0.55 eV on average."}, "notes": ["HSE06's band edges were sought on its k-mesh, at points where the ground state's bands lie at or near their edges, and where its own levels pointed to a narrower gap. So a place that symmetry doesn't fix is usually taken from those bands, and is only rough.", "Coordinates of k are in the reciprocal axes of the conventional cell."], "structure": {"cell": {"a": 7.272, "c": 12.571}, "sites": [["Rb", "2b", 0, 0, 0], ["Ga", "2c", "1/3", "2/3", 0.25], ["Zr", "2d", "2/3", "1/3", 0.25], ["Cl", "12i", 0.0472, 0.3962, 0.6366]], "relaxed_in": "r²SCAN+rVV10", "starting_structure": "a calculated one from the Alexandria database"}, "values": {"band_gap_eV": 3.63, "gap_type": "indirect", "valence_top_at": "near k = (0.33, 0.33, 0.01)", "conduction_bottom_at": "Γ", "least_direct_gap_eV": 3.66, "least_direct_gap_at": "near k = (0.56, −0.17, 0.25)", "band_gap_with_spin_orbit_eV": 3.59}, "ground_state": {"method": "r²SCAN+rVV10", "program": "dft", "energy_above_hull_meV_per_atom": 72, "band_gap_eV": 2.97, "magnetic_order": "none"}, "notes_on_the_results": {"notes": ["The gap with spin–orbit coupling is HSE06's, less the 0.04 eV that the coupling takes from the gap in r²SCAN on this structure."]}, "run_times": {"this_property": ["HSE06 single point with band energies (18 atoms, 32 k-points, bands at 3 k-points): 56 s on 32 vCPUs (Intel Xeon).", "r²SCAN single point, 2 runs (18 atoms): 13 s (75 k-points) and 16 s (32 k-points) on 4 vCPUs (Intel Xeon).", "r²SCAN single point with band energies, 2 runs (18 atoms, 32 k-points): 12 s (bands at 25 k-points) and 13 s (bands at 30 k-points) on 16 vCPUs (Intel Xeon).", "r²SCAN+SOC single point with band energies (18 atoms, 32 k-points, with a search for the band edges over many further k-points): 11 s on 16 vCPUs (AMD EPYC).", "Together these used 41 vCPU-minutes.", "Of these, the runs added for a study of the band edges with spin–orbit coupling (methods run: r²SCAN, r²SCAN+SOC) used 12 vCPU-minutes.", "A calculation may also rest on runs that weren't added for it."]}}